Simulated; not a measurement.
{"formula": "CaMgCoF6", "space_group": "P-31c", "property": "dielectric response", "method": {"name": "r²SCAN+U (U = 2.3 eV on Co) finite displacements for the vibrations and the Born charges, by forces and Berry phases, and HSE06 perturbation theory for the electronic permittivity, at 0 K, in its magnetic order", "program": "dft", "known_error": "In our tests of this method on magnetic insulators in which HSE06 gave a value, most of them with a U, the electronic permittivity was typically 5% from the measured one (12 crystals, whose mean errors reached 10%), and the static one typically 7% (15, many measured at room temperature, whose mean errors reached 21%)."}, "notes": ["Perturbation theory here doesn't take r²SCAN with spin, so the electronic permittivity is HSE06's, on the same structure.", "The indices and the reflectance, at normal incidence, hold well below the gap and above the vibrations, and the polarisability is by Clausius and Mossotti's relation. A single permittivity is a mean over directions, and the single index and the reflectance follow from the mean electronic permittivity. The principal indices are listed lowest first, and the birefringence is their spread.", "Tensors have x along a and y in the plane of a and b, and a Born tensor is that of the atom at its site's listed position, with a row for each direction of the field.", "The listed frequencies are harmonic, at Γ and transverse, with each degenerate set given once. Stability away from Γ wasn't calculated.", "The remaining notes are on the crystal's structure and ground state.", "In our tests on five chlorides and bromides, the gap in r²SCAN with a U was up to 1.5 eV too narrow. We have tested no fluoride, whose gap may be several eV too narrow.", "r²SCAN+U can choose the wrong magnetic order, or give one to a crystal that really has none."], "caution": "The crystal's structure or ground state is in some doubt; see the notes after the results.", "structure": {"cell": {"a": 5.242, "c": 9.667}, "sites": [["Ca", "2b", 0, 0, 0], ["Mg", "2c", "1/3", "2/3", 0.25], ["Co", "2d", "2/3", "1/3", 0.25], ["F", "12i", 0.0085, 0.3553, 0.1389]], "relaxed_in": "r²SCAN+U (U = 2.3 eV on Co)", "starting_structure": "a calculated one from the Alexandria database"}, "values": {"static_permittivity": 5.92, "electronic_permittivity": 2.06, "ionic_permittivity": 3.86, "refractive_index": 1.44, "principal_refractive_indices": [1.422, 1.443, 1.443], "birefringence": 0.021, "reflectance_below_the_gap": 0.032, "electronic_polarisability_Å3_per_formula_unit": 7.18, "static_permittivity_tensor": [[5.51, 0, 0], [0, 5.51, 0], [0, 0, 6.73]], "electronic_permittivity_tensor": [[2.08, 0, 0], [0, 2.08, 0], [0, 0, 2.02]], "born_charges_e": [{"site": "Ca", "mean": 2.4, "tensor": [[2.34, -0.08, 0], [0.08, 2.34, 0], [0, 0, 2.53]]}, {"site": "Mg", "mean": 1.99, "tensor": [[2.11, 0, 0], [0, 2.11, 0], [0, 0, 1.75]]}, {"site": "Co", "mean": 2.09, "tensor": [[2.17, 0, 0], [0, 2.17, 0], [0, 0, 1.93]]}, {"site": "F", "mean": -1.08, "tensor": [[-1.2, 0.02, 0.24], [0.01, -1.0, -0.22], [0.25, -0.23, -1.03]]}], "infrared_active_frequencies_cm-1": [123, 128, 165, 185, 197, 232, 286, 310, 322, 340, 356, 389, 418, 452], "permittivity_that_each_adds": [0.02, 0.94, 0.04, 0.01, 0.98, 0.04, 0.0, 0.13, 0.17, 0.02, 0.15, 0.89, 0.31, 0.16], "other_optical_frequencies_cm-1": [100, 112, 152, 157, 227, 229, 242, 253, 258, 293, 308, 328, 365, 390, 395, 403, 452, 461, 489, 525], "highest_polar_longitudinal_frequency_cm-1": 559}, "ground_state": {"method": "r²SCAN+U", "program": "dft", "energy_above_hull_meV_per_atom": 26, "magnetic_order": "ferromagnetic", "kind_of_order_is_decided_in_this_method": false}, "notes_on_the_results": {"notes": ["Of the 3.86 that the ions add to the mean permittivity, 0.98 comes from the vibration at 197 cm⁻¹ (kinetic energy 73% F and 27% Ca), 0.94 from that at 128 cm⁻¹ (72% F and 19% Ca) and 0.89 from that at 389 cm⁻¹ (65% F and 22% Mg). The polar vibrations' mean frequency, weighted by what each adds and taken over inverse squares, is 199 cm⁻¹.", "The lowest optical vibration's kinetic energy is 56% F, 33% Co and 11% Mg, and the highest one's 54% F and 37% Mg.", "The structure's symmetry forbids piezoelectricity.", "For comparison, the crystal was relaxed again and calculated wholly in PBEsol, with a U of 3.32 eV on Co. Its volume there is 0.1% smaller. Its gap on the k-mesh is then 3.49 eV. That gives a mean electronic permittivity of 2.25 and a static one of 6.39, with the lowest vibration at 98 cm⁻¹. That relaxation, and any run in PBEsol with phonons or Berry phases, count in this record's times, but not in its values.", "The remaining notes are on the crystal's structure and ground state.", "The magnetic order is undecided, since the lowest states are too close to rank with confidence."]}, "run_times": {"this_property": ["r²SCAN+U finite-difference Γ-point phonons with their ground state (18 atoms, 48 k-points, spin-polarised): 1.7 min on 16 vCPUs (AMD EPYC).", "r²SCAN+U single point with Berry-phase polarisation (18 atoms, 75 k-points, spin-polarised): 17 s on 4 vCPUs (AMD EPYC).", "r²SCAN+U single point with Berry-phase polarisation, 9 runs (18 atoms, 75 k-points, spin-polarised): 20 to 28 s each on 16 vCPUs (AMD EPYC), summing to 3.4 min.", "HSE06 single point (18 atoms, 12 k-points, spin-polarised): 44 s on 16 vCPUs (AMD EPYC).", "HSE06 DFPT permittivity and Born charges with their ground state (18 atoms, 12 k-points, further k-points of its own for the field's response, spin-polarised): 2.5 min on 16 vCPUs (AMD EPYC).", "PBEsol+U single point, 5 runs (18 atoms, spin-polarised): from 8 s (32 k-points, light settings) to 24 s (196 k-points) on 4 vCPUs (AMD EPYC), summing to 62 s.", "PBEsol+U search for the lowest filling of the orbitals, 2 runs (18 atoms, 12 k-points, spin-polarised, light settings): 5 to 42 s each on 4 vCPUs (AMD EPYC).", "PBEsol+U relaxation (18 atoms, 48 k-points, spin-polarised, 4 steps): 16 s on 4 vCPUs (AMD EPYC).", "PBEsol+U single point with band energies (18 atoms, 196 k-points, bands at 53 k-points, spin-polarised): 14 s on 16 vCPUs (AMD EPYC).", "PBEsol+U single point with band energies (18 atoms, 196 k-points, bands at 9 k-points, spin-polarised): 25 s on 4 vCPUs (AMD EPYC).", "PBEsol+U DFPT Γ-point phonons, permittivity and Born charges with their ground state (18 atoms, 48 k-points, spin-polarised): 6.0 min on 16 vCPUs (AMD EPYC).", "Together these used 4.1 vCPU-hours."]}}